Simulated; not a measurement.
{"formula": "Sr2ZnSbN", "space_group": "P2_1/m", "property": "phonon spectrum", "method": {"name": "harmonic phonons by finite displacements in r²SCAN+rVV10", "program": "The DFT code for the forces and phonopy 4.13 for the interpolation, with our own scripts for the force constants and sums", "known_error": "In our tests of r²SCAN on insulators without moments, the highest optical frequency at Γ, without any longitudinal shift, was typically 1.3% from the measured one (91 crystals) and the entropy at 298 K 1.2% (62), with nine in ten within about 6 and 4%, but one soft polar mode was 30% too low."}, "notes": ["The force constants are from frozen waves at 8 distinct wavevectors, on a superlattice that is at least 8 Å across.", "The LO–TO splitting is from Born charges and ε∞ found by perturbation theory with r²SCAN.", "The optical frequencies at Γ are without the shift of the longitudinal modes.", "On a superlattice under 10 Å across the displacements may be off by 5% or more, since it has few of the long waves on which they rest.", "The sums over the modes are given whether or not the crystal survives to each temperature, and leave out anharmonicity and thermal expansion.", "An instability between the calculated wavevectors could be missed, as could a weak one to a uniform strain.", "The Debye temperature is that of a Debye spectrum with the same mean frequency, and can lie far from the usual one, which rests on the sound waves.", "The dispersion's lines are in the reciprocal axes of the conventional cell, and run from Γ up to the wave that doubles the primitive cell. A point with * is interpolated, which is least sure for the lowest branches, and can make a real mode imaginary. At ζ = 0 the longitudinal modes have their shift for that direction. On a superlattice under 10 Å across, a low mode with * can be off by half or more, as one was in our test of HfVGe.", "Wavevectors q are in the reciprocal axes of the conventional cell.", "The values leave out spin–orbit coupling.", "The remaining notes are on the crystal's structure and ground state.", "Without spin–orbit coupling, a narrow gap in r²SCAN+rVV10 of a compound of Sb, Te, Hg or Tl can be too wide as well as too narrow."], "values": {"has_imaginary_modes": false, "highest_frequency_cm-1": 657, "optical_frequencies_at_gamma_cm-1": [58, 73, 76, 91, 92, 93, 99, 106, 108, 113, 119, 125, 130, 131, 141, 165, 169, 193, 196, 212, 226, 232, 244, 280, 286, 597, 617], "highest_longitudinal_frequency_at_gamma_cm-1": 657, "frequencies_at_zone_boundary_cm-1": {"q = (0, 0, 1/2)": [36, 46, 49, 52, 70, 73, 86, 93, 94, 99, 101, 102, 115, 124, 126, 132, 139, 140, 157, 171, 194, 195, 212, 225, 234, 242, 308, 319, 606, 617], "q = (1/2, 0, 1/2)": [49, 50, 62, 70, 76, 82, 84, 87, 92, 94, 99, 107, 119, 119, 119, 128, 141, 149, 157, 167, 195, 195, 212, 226, 235, 244, 288, 292, 630, 634], "q = (1/2, 0, 0)": [50, 53, 55, 65, 66, 82, 87, 91, 93, 94, 104, 108, 116, 119, 123, 126, 135, 150, 159, 167, 194, 195, 214, 226, 237, 243, 271, 297, 634, 638], "q = (1/2, 1/2, 1/2)": [69, 69, 76, 76, 86, 86, 95, 95, 107, 107, 110, 110, 120, 120, 130, 130, 140, 140, 160, 160, 199, 199, 220, 220, 247, 247, 309, 309, 600, 600], "q = (1/2, 1/2, 0)": [69, 69, 72, 72, 94, 94, 98, 98, 102, 102, 109, 109, 123, 123, 129, 129, 135, 135, 166, 166, 198, 198, 222, 222, 243, 243, 310, 310, 600, 600], "q = (0, 1/2, 0)": [70, 70, 90, 90, 91, 91, 98, 98, 105, 105, 109, 109, 124, 124, 126, 126, 140, 140, 150, 150, 198, 198, 220, 220, 242, 242, 320, 320, 606, 606], "q = (0, 1/2, 1/2)": [76, 76, 84, 84, 91, 91, 96, 96, 105, 105, 110, 110, 120, 120, 129, 129, 138, 138, 154, 154, 197, 197, 219, 219, 243, 243, 323, 323, 605, 605]}, "dispersion_cm-1": {"(ζ, 0, 0)": {"ζ = 0": [0, 0, 0, 58, 73, 76, 91, 92, 94, 99, 107, 108, 113, 119, 130, 131, 141, 150, 166, 169, 193, 196, 212, 227, 232, 244, 280, 286, 617, 657], "ζ = 1/4*": [28, 33, 54, 67, 70, 74, 80, 89, 94, 98, 102, 108, 117, 120, 127, 135, 139, 144, 161, 170, 194, 196, 213, 226, 234, 243, 275, 292, 622, 651], "ζ = 1/2": [50, 53, 55, 65, 66, 82, 87, 91, 93, 94, 104, 108, 116, 119, 123, 126, 135, 150, 159, 167, 194, 195, 214, 226, 237, 243, 271, 297, 634, 638]}, "(0, ζ, 0)": {"ζ = 0": [0, 0, 0, 58, 73, 76, 91, 92, 93, 99, 106, 113, 118, 119, 125, 130, 131, 141, 165, 169, 196, 199, 212, 226, 244, 280, 286, 306, 597, 617], "ζ = 1/4*": [49, 59, 66, 75, 78, 82, 92, 97, 105, 106, 108, 111, 115, 118, 128, 129, 136, 138, 158, 159, 197, 200, 215, 221, 253, 262, 291, 319, 599, 612], "ζ = 1/2": [70, 70, 90, 90, 91, 91, 98, 98, 105, 105, 109, 109, 124, 124, 126, 126, 140, 140, 150, 150, 198, 198, 220, 220, 242, 242, 320, 320, 606, 606]}, "(0, 0, ζ)": {"ζ = 0": [0, 0, 0, 58, 73, 76, 91, 92, 94, 99, 108, 113, 117, 119, 126, 131, 138, 141, 166, 169, 193, 196, 212, 226, 232, 244, 286, 336, 606, 617], "ζ = 1/4*": [22, 26, 39, 55, 67, 77, 91, 92, 97, 97, 106, 107, 114, 123, 125, 130, 140, 141, 161, 170, 194, 196, 212, 225, 233, 243, 294, 330, 606, 617], "ζ = 1/2": [36, 46, 49, 52, 70, 73, 86, 93, 94, 99, 101, 102, 115, 124, 126, 132, 139, 140, 157, 171, 194, 195, 212, 225, 234, 242, 308, 319, 606, 617]}}, "density_of_states": {"bin_width_cm-1": 40, "percent_of_modes": [1, 15, 29, 19, 9, 8, 7, 6, 0, 0, 0, 0, 0, 0, 0, 6, 0]}, "mean_frequency_cm-1": 176, "mean_frequency_by_element_cm-1": {"Sr": 119, "Zn": 165, "Sb": 109, "N": 367}, "debye_temperature_of_the_mean_frequency_K": 337, "widest_gap_cm-1": 258, "branch_groups": [{"branches": 20, "range_cm-1": [0, 171], "kinetic_energy_percent": {"Sr": 57, "Sb": 26, "Zn": 16}}, {"branches": 8, "range_cm-1": [192, 339], "kinetic_energy_percent": {"N": 49, "Zn": 34}}, {"branches": 2, "range_cm-1": [597, 657], "kinetic_energy_percent": {"N": 91}}], "zero_point_energy_meV_per_atom": 32.7, "vibrational_free_energy_meV_per_atom": {"50 K": 32, "100 K": 27, "200 K": 6, "298 K": -25, "600 K": -164, "1000 K": -408}, "vibrational_entropy_J_per_K_mol_atoms": {"50 K": 4.4, "100 K": 13.1, "200 K": 26.4, "298 K": 35.3, "600 K": 52.0, "1000 K": 64.5}, "isochoric_heat_capacity_J_per_K_mol_atoms": {"50 K": 8.7, "100 K": 16.4, "200 K": 21.4, "298 K": 23.0, "600 K": 24.4, "1000 K": 24.7}, "isochoric_specific_heat_at_298_K_J_per_g_K": 0.306, "mean_on_site_force_constant_N_per_m": {"Sr": 82, "Zn": 142, "Sb": 101, "N": 134}, "rms_displacement_along_one_axis_at_298_K_Å": {"Sr": 0.095, "Zn": 0.098, "Sb": 0.093, "N": 0.101}, "rms_displacement_along_one_axis_at_0_K_Å": {"Sr": 0.043, "Zn": 0.045, "Sb": 0.039, "N": 0.065}, "rms_displacement_by_axis_at_298_K_Å": {"Sr": {"a": 0.095, "b": 0.097, "c": 0.094}, "Zn": {"a": 0.087, "b": 0.092, "c": 0.116}, "Sb": {"a": 0.09, "b": 0.082, "c": 0.107}, "N": {"a": 0.088, "b": 0.104, "c": 0.115}}}, "structure": {"cell": {"a": 7.069, "b": 4.184, "c": 8.776, "beta": 108.42}, "sites": [["Sr", "2e", 0.1888, 0.25, 0.3687], ["Sr", "2e", 0.1959, 0.25, 0.9686], ["Zn", "2e", 0.5506, 0.25, 0.7585], ["Sb", "2e", 0.68, 0.25, 0.3011], ["N", "2e", 0.8327, 0.25, 0.8316]], "relaxed_in": "r²SCAN+rVV10", "starting_structure": "a calculated one from the Alexandria database"}, "ground_state": {"method": "r²SCAN+rVV10", "program": "dft", "energy_above_hull_meV_per_atom": 0, "magnetic_order": "none"}, "notes_on_the_results": {"notes": ["The zone's boundary is listed only where a wave doubles the cell. The softest mode there has 43% of its kinetic energy on Sr, 32% on Sb and 20% on Zn, and moves the atoms mostly along a."]}, "run_times": {"this_property": ["r²SCAN+rVV10 single point, 83 runs: from 13 s (10 atoms, 256 k-points) to 53 s (20 atoms, 128 k-points) on 16 vCPUs (AMD EPYC), summing to 50 min.", "r²SCAN DFPT permittivity and Born charges with their ground state (10 atoms, 96 k-points, 260-point k-mesh for the density and further k-points of its own for the field's response): 94 s on 16 vCPUs (AMD EPYC).", "phonopy, phonon spectrum and thermal properties from given force constants (10 atoms): 2 s on 4 vCPUs (AMD EPYC).", "phonopy, phonon density of states from given force constants (10 atoms): 2 s on 4 vCPUs (AMD EPYC).", "phonopy, phonon dispersion from given force constants (10 atoms): 1 s on 4 vCPUs (Intel Xeon).", "Together these used 14 vCPU-hours."]}}